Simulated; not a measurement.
{"formula": "La2PtSn2", "space_group": "C2/m", "property": "optical response and colour of a metal", "method": {"name": "r²SCAN", "program": "dft", "known_error": "In our tests on 21 metals, its reflectance near 633 nm missed the measured one by 4 percentage points in the median, but by 19 to 28 in copper, TiN and AuAl₂, and in an earlier test by 38 in VN."}, "notes": ["The spectrum is that of independent particles, without local fields or spin–orbit coupling. The free electrons' damping isn't calculated, but taken as 0.1 eV. The transitions between bands are smeared by 0.1 eV, and their lifetimes, which would smooth peaks and dips, are left out.", "A reflectance is a flat surface's at normal incidence, and the colour is that of its mirror reflection in daylight. They and ε are means over polarisations. The film is free-standing and has that mean ε, and the sunlight is AM1.5G. The sphere is far smaller than the wavelength, and a value for a range is a mean over photon energy.", "r²SCAN misplaces the f levels of La, so the transitions from or to them are unreliable.", "The lowest plasmon is taken as the first energy at which ε₁ rises through zero with an ε₂ under 2, or under 5 if that zero is sharp. The strongest peak of energy loss can lie far higher. Over 8 eV ε₁ often grazes zero, so the plasmon can be many eV wide, and another zero could have counted. Its energy hasn't been tested against measurement."], "structure": {"cell": {"a": 11.441, "b": 4.705, "c": 11.573, "beta": 117.97}, "sites": [["La", "4i", 0.0073, 0, 0.3326], ["La", "4i", 0.191, 0, 0.1256], ["Pt", "4i", 0.2714, 0, 0.6685], ["Sn", "4i", 0.3457, 0, 0.4513], ["Sn", "4i", 0.4785, 0, 0.1169]], "relaxed_in": "r²SCAN", "starting_structure": "a calculated one from the Alexandria database"}, "values": {"unscreened_plasma_energy_of_free_electrons_eV": 2.19, "least_unscreened_plasma_energy_over_polarisations_eV": 1.73, "polarisation_of_plasmon_and_onset": "in the direction in which the crystal conducts best", "lowest_plasmon_eV": 12.57, "interband_onset_eV": null, "reflectance_percent": {"450 nm": 47, "550 nm": 49, "633 nm": 50, "650 nm": 50}, "permittivity_at_633_nm": {"ε1": 5.0, "ε2": 19}, "interband_ε2": {"0.5 eV": 41, "0.75 eV": 25, "1 eV": 21, "1.25 eV": 21, "1.5 eV": 19, "2 eV": 19, "3 eV": 13, "5 eV": 9.1}, "colour_CIELAB": {"L*": 75, "a*": 0, "b*": 2, "C*": 2}, "sunlight_absorbed_by_an_opaque_piece_percent": 51, "daylight_through_a_10_nm_film_percent": 26, "width_of_hyperbolic_range_eV": 0.0, "absorption_of_a_small_sphere_in_water_um2_per_um3": {"400 to 700 nm": 15, "700 to 1350 nm": 5.1}, "mean_interband_ε2_from_800_to_2500_nm": 24}, "ground_state": {"method": "r²SCAN", "program": "dft", "energy_above_hull_meV_per_atom": 16, "magnetic_order": "none"}, "notes_on_the_results": {"notes": ["The free electrons' plasma energy is 2.19 eV (2.4 along b, 2.3 along a and 1.7 perpendicular to the ab plane). The plasmon is given for light polarised in the direction in which the crystal conducts best. That polarisation's ε₁ first rises through zero at 0.40 eV, but with an ε₂ of 37 that is too damped to count as a plasmon. The lowest zero that is sharp, or has little loss, is the plasmon at 12.57 eV.", "For light polarised in the direction in which the crystal conducts best, the ε₂ of the transitions between bands is already over 1 at 0.3 eV, the lowest energy that is looked at, so no onset is given. A clear window, in which it stays under 1 just above the plasmon, is looked for only where the plasmon lies under 5 eV.", "At 633 nm, by axis, ε is −0.30 + 21i at 27° from c, 6.6 + 20i at 55° from a and 8.9 + 16i along b. Depending on the polarisation, the reflectance runs from 45 to 55%, a contrast of 10 points.", "The absorption of a small sphere of it in water has no strong, clear peak between 0.5 and 5 eV, but rises to 57 μm² per μm³ by 5 eV. The sphere's plasmon needs ε₁ near −3.5 and a small ε₂.", "From 3.15 eV to 3.79 eV, ε₁ is negative for one polarisation and positive for another, and that is the widest of several such stretches. But to count as hyperbolic it has to be larger in size than ε₂ in both, and no such range is 0.05 eV wide. Within that stretch it comes nearest at 3.28 eV, where ε is −0.71 + 11i at 5° from a and 1.5 + 12i along b."]}, "run_times": {"this_property": ["r²SCAN single point with independent-particle optics (10 atoms, 240 k-points, 120-point k-mesh for the optics, 203 bands, k·p interpolation between the k-points): 74 s on 16 vCPUs (AMD EPYC)."]}}